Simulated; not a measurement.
{"formula": "ZnMnSe2", "space_group": "P3m1", "property": "lattice thermal conductivity", "of": {"temperature_K": 300}, "method": {"name": "the phonons' Boltzmann equation with three-phonon, four-phonon and isotope scattering but none by spins, and wave-like tunnelling between branches, on forces from r²SCAN", "program": "The DFT code, phono3py 4.13 and FourPhonon 1.3, with our own scripts for the force constants", "known_error": "In our test of r²SCAN near 300 K on 44 crystals that are bonded in three dimensions, it lay typically 13% above single crystals' measured values and 50% above polycrystals', and one in ten was off by a factor of 2. None of those was a metal or a magnet, or held hydrogen."}, "notes": ["The conductivity is a mean over directions, for the perfect lattice as it is at 0 K, whether or not that survives to this temperature.", "The force constants were fitted to the forces in 54 randomly displaced supercells, with Born charges found by perturbation theory with PBEsol+U, on the crystal as relaxed in that, with a U of 3.9 eV on Mn.", "The strongest bonds set the cubic forces' share, which says little of a loosely held atom.", "The carriers' medians are weighted by the heat that each mode carries, and that of the free path needn't be the product of the other two. These medians follow whichever modes still carry the heat, so more scattering can raise them.", "Branches are counted from the lowest at each wavevector.", "The phonons' mesh has 3,971 wavevectors, and a listed mode's share of the heat is that of all its equivalent wavevectors together. The modes nearest Γ also stand for the longer waves that the mesh misses, so their shares, and those of the lowest frequencies, depend on the mesh. The four-phonon rates are sampled at random, so the lifetime and share of a mode that is scattered mostly that way can be far off.", "Tunnelling between branches is in the conductivity, and is left out of the shares of the heat and of the medians.", "The grains' walls are taken to scatter every phonon. The values by axis within one grain include tunnelling.", "The crystal is taken as perfectly ordered, and any mixing of its elements on one kind of site, as in a solid solution, would usually lower the conductivity, and greatly if their masses differ widely.", "An element's sites are numbered in the order in which the structure lists them.", "The heat capacity and the diffusivity too are the vibrations' alone.", "Wavevectors q are in the reciprocal axes of the conventional cell.", "The remaining notes are on the crystal's structure and ground state.", "r²SCAN can choose the wrong magnetic order, or give one to a crystal that really has none."], "caution": "The crystal's structure or ground state is in some doubt; see the notes after the results.", "values": {"conductivity_W_per_m_K": 11, "conductivity_by_axis_W_per_m_K": {"a": 11, "b": 11, "c": 10}, "isotopically_pure_conductivity_W_per_m_K": 11, "conductivity_in_100_nm_grains_W_per_m_K": 5.5, "conductivity_by_axis_within_one_100_nm_grain_W_per_m_K": {"a": 5.7, "b": 5.7, "c": 5.0}, "frequency_below_which_heat_is_carried_in_100_nm_grains_cm-1": {"50%": 59, "90%": 113}, "percent_of_heat_by_the_lowest_three_branches_in_100_nm_grains": 60, "lattice_thermal_diffusivity_mm2_per_s": 6.4, "isochoric_heat_capacity_MJ_per_m3_K": 1.65, "heat_carriers": {"median_free_path_nm": 92, "median_speed_km_per_s": 2.0, "median_lifetime_ps": 46, "percent_of_heat_capacity_that_carries_half_the_heat": 1.7}, "frequency_below_which_heat_is_carried_cm-1": {"50%": 43, "90%": 90}, "percent_of_heat_by_frequency_cm-1": {"0 to 20": 14, "20 to 40": 31, "40 to 60": 24, "60 to 80": 16, "80 to 100": 8, "100 to 120": 3, "over 120": 5}, "percent_of_heat_by_branch": {"1": 26, "2": 26, "3": 21, "4": 10, "5": 14, "6": 2, "7 to 12": 1}, "modes_that_carry_the_most_heat": [{"branch": 1, "at": "q = (1/19, 0, 0)", "equivalent_wavevectors": 6, "frequency_cm-1": 10, "speed_km_per_s": 2.0, "lifetime_ps": 560, "percent_of_heat": 2.5}, {"branch": 3, "at": "q = (1/19, 0, 0)", "equivalent_wavevectors": 6, "frequency_cm-1": 20, "speed_km_per_s": 4.0, "lifetime_ps": 130, "percent_of_heat": 2.5}, {"branch": 3, "at": "q = (1/19, 0, 1/11)", "equivalent_wavevectors": 6, "frequency_cm-1": 28, "speed_km_per_s": 4.1, "lifetime_ps": 140, "percent_of_heat": 2.3}, {"branch": 3, "at": "q = (0, 1/19, 1/11)", "equivalent_wavevectors": 6, "frequency_cm-1": 28, "speed_km_per_s": 4.1, "lifetime_ps": 130, "percent_of_heat": 2.1}, {"branch": 3, "at": "q = (1/19, 1/19, 1/11)", "equivalent_wavevectors": 12, "frequency_cm-1": 40, "speed_km_per_s": 3.9, "lifetime_ps": 70, "percent_of_heat": 1.7}, {"branch": 2, "at": "q = (1/19, 0, 0)", "equivalent_wavevectors": 6, "frequency_cm-1": 10, "speed_km_per_s": 2.0, "lifetime_ps": 320, "percent_of_heat": 1.5}, {"branch": 2, "at": "q = (1/19, 0, 1/11)", "equivalent_wavevectors": 6, "frequency_cm-1": 16, "speed_km_per_s": 2.4, "lifetime_ps": 230, "percent_of_heat": 1.2}, {"branch": 1, "at": "q = (1/19, 0, 1/11)", "equivalent_wavevectors": 6, "frequency_cm-1": 14, "speed_km_per_s": 2.0, "lifetime_ps": 290, "percent_of_heat": 1.1}], "heat_capacity_weighted_anharmonic_linewidth_percent_of_frequency": 1.2, "cubic_forces_at_classical_thermal_displacements_percent_of_harmonic": 23, "four_phonon_percent_of_heat_carrying_phonons_scattering": 19, "tunnelling_percent_of_conductivity": 1}, "structure": {"cell": {"a": 4.05, "c": 6.728}, "sites": [["Zn", "1a", 0, 0, 0], ["Mn", "1b", "1/3", "2/3", 0.4983], ["Se", "1a", 0, 0, 0.6341], ["Se", "1b", "1/3", "2/3", 0.1205]], "relaxed_in": "r²SCAN", "starting_structure": "a calculated one from the Alexandria database"}, "ground_state": {"method": "r²SCAN", "program": "dft", "energy_above_hull_meV_per_atom": 15, "magnetic_order": "antiferromagnetic"}, "notes_on_the_results": {"notes": ["The forces are those of the antiferromagnetic state that was calculated, at 0 K. Its spins then have less symmetry than the crystal, so the fit averages the force constants over their domains, and misses the harmonic forces by 2.2%. Heat that the spins carry is left out, and so is their scattering of phonons. That scattering would lower the lattice's part, above all where the spins are disordered. In our test at 300 K, MnF₂, MnO and MnTe, and NiO and Fe₂O₃ with a U, came out at 0.7 to 1.4 times their measured conductivities, but Cr₂O₃ at 3.4 times.", "The conductivity would be 26% higher without four-phonon scattering, and 1% lower in the relaxation-time approximation.", "Our own correction for the longest sound waves, which phono3py's mesh samples poorly, gives 8% of the conductivity.", "By the fitted force constants, the lowest optical mode at Γ is 50 cm⁻¹, moving the atoms mostly perpendicular to c, with 53% of its kinetic energy on Se (29% on Se1 and 24% on Se2), 25% on Zn and 23% on Mn; and the lowest mode of the waves that double the cell, at A, is 35 cm⁻¹, moving the atoms mostly perpendicular to c, with 54% of its kinetic energy on Se (32% on Se2 and 22% on Se1), 31% on Zn and 15% on Mn. Under 40 cm⁻¹ the fit can be off by tens of cm⁻¹, and can hide a weak instability. A mode can be low because its atoms are heavy, so these shares needn't show which atom is held most loosely.", "A separate calculation of its harmonic spectrum, by frozen waves, found no imaginary mode at its own wavevectors.", "The remaining notes are on the crystal's structure and ground state.", "A non-collinear magnetic order, of which none was calculated, is likely to be lower.", "In its magnetic order, a distortion shifts atoms by up to 0.02 Å, which is averaged out in the structure that is given.", "Without a U, the gap in r²SCAN of a compound with moments on an open d shell can be several times too narrow."]}, "run_times": {"this_property": ["Drawing of randomly displaced supercells: 1 s on 4 vCPUs (AMD EPYC).", "r²SCAN single point, 58 runs (spin-polarised): from 20 s (64 atoms, 4 k-points) to 93 s (80 atoms, 9 k-points) on 16 vCPUs, summing to 47 min.", "PBEsol+U single point (16 atoms, 36 k-points, spin-polarised): 22 s on 4 vCPUs (AMD EPYC).", "PBEsol+U single point (16 atoms, 96 k-points, spin-polarised): 16 s on 16 vCPUs (AMD EPYC).", "PBEsol+U relaxation (16 atoms, 36 k-points, spin-polarised, 4 steps): 12 s on 16 vCPUs (AMD EPYC).", "PBEsol+U single point with band energies, 3 runs (16 atoms, 96 k-points, spin-polarised): from 23 s (bands at 7 k-points) to 42 s (bands at 96 k-points) on 16 vCPUs (AMD EPYC), summing to 88 s.", "PBEsol+U DFPT permittivity and Born charges with their ground state (16 atoms, 72 k-points, further k-points of its own for the field's response, spin-polarised): 3.7 min on 16 vCPUs (AMD EPYC).", "phono3py and FourPhonon, phonon Boltzmann transport with three-phonon scattering and randomly sampled four-phonon processes, after a fit of force constants to given forces (4 atoms, 3,971 three-phonon q-points): 4.6 min on 16 vCPUs (AMD EPYC).", "Together these used 15 vCPU-hours."]}}